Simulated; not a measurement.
{"formula": "Ba4Nb3VO12", "space_group": "Im-3m", "property": "orbital make-up of the electronic states", "method": {"name": "r²SCAN+U (U = 1 eV on V), with Löwdin's projections of the states", "program": "our DFT code", "known_error": "In our tests on eleven compounds of Cr to Ni, VASP's U, which acts on other orbitals than our DFT code's, gave the d states 1 to 9 points more of the valence edge, in one made the lowest empty state another band's, and moved the d states' centre up by up to 0.4 eV and the anion's p down by up to 0.6 in the five where those were compared, while another choice of orbitals often changes a share by 10 to 60% of itself."}, "notes": ["Our DFT code projects the states on free atoms' orbitals, made orthogonal by Löwdin's method, and our own script averages over energy, so counts and shares are approximate.", "A shell's centre is the mean energy of the middle 80% of its filled states, over all its element's atoms, and its marks are the means around their 10% and 90% points. Its count includes its share of the bonds, so a formally empty shell has one too.", "What a shell has below the lowest energy that is counted, as in the 2s bands of N, O and F, is left out, so its count can be short.", "Energies are from the Fermi level, and states are counted down to −12 eV, or −17 for Ba 5p. A shell may have gaps between its marks, so its centre is a mean and needn't be a level. Weight in a distant band can pull a mark far out, and the centre too.", "The U lowers the filled states of the shell that it acts on and raises the empty ones, so these figures depend on its size.", "Densities of states are of both spins, and are converged to about 5%, except beside narrow peaks and in dips. Those at the Fermi level are averaged over about 0.1 eV, so beside a steep edge they take in its tail.", "The rest of the states lies in shells that aren't named, such as most elements' outer s, or in no orbital, as between the atoms. Most metals' empty p shells aren't projected on, so their neighbours' counts and shares take in part of that weight.", "The empty d shell of Ba is projected on for the shares, and not for the counts.", "The d shell of Ba is wide enough to take in part of the neighbours' states, so its weight at the Fermi level can be too high.", "These states are calculated without spin–orbit coupling, which would split Ba 5p.", "The remaining notes are on the crystal's structure and ground state.", "r²SCAN+U can choose the wrong magnetic order, or give one to a crystal that really has none."], "caution": "The crystal's structure or ground state is in some doubt; see the notes after the results.", "structure": {"cell": {"a": 8.178}, "sites": [["Ba", "8c", 0.25, 0.25, 0.25], ["Nb", "6b", 0, 0.5, 0.5], ["V", "2a", 0, 0, 0], ["O", "12d", 0.25, 0, 0.5], ["O", "12e", 0.2583, 0, 0]], "relaxed_in": "r²SCAN+U (U = 1 eV on V)", "starting_structure": "a calculated one from the Alexandria database"}, "values": {"filled_shells": {"Ba 5p": {"electrons_per_atom": 5.9, "centre_eV": -13.58, "lower_mark_eV": -13.9, "upper_mark_eV": -12.0}, "Nb 4d": {"electrons_per_atom": 2.7, "centre_eV": -5.99, "lower_mark_eV": -7.8, "upper_mark_eV": -1.1}, "V 3d": {"electrons_per_atom": 3.4, "centre_eV": -2.06, "lower_mark_eV": -5.8, "upper_mark_eV": -0.7}, "O 2p": {"electrons_per_atom": 5.0, "centre_eV": -5.23, "lower_mark_eV": -7.1, "upper_mark_eV": -3.8}}, "states_at_the_fermi_level_per_eV_per_atom": 0.15, "mean_states_per_eV_per_atom_in_ranges_from_the_fermi_level": {"−1.5 to 0 eV": 0.13, "−0.3 to 0 eV": 0.13, "0 to 0.3 eV": 0.21, "0 to 1.5 eV": 0.35}, "shares_at_the_fermi_level_percent": {"Nb 4d": 75, "O 2p": 17, "Ba 5d": 4, "V 3d": 3, "the rest": 2}, "states_at_the_fermi_level_per_eV_per_atom_of_its_element": {"Ba 5d": 0.027, "Nb 4d": 0.77, "V 3d": 0.079, "O 2p": 0.042}}, "ground_state": {"method": "r²SCAN+U", "program": "our DFT code", "energy_above_hull_meV_per_atom": 15, "magnetic_order": "ferromagnetic", "kind_of_order_is_decided_in_this_method": false}, "notes_on_the_results": {"notes": ["Within 1.5 eV of the Fermi level the density of states, per eV and atom and averaged over about 0.1 eV, is highest (0.80) at the upper end of that range. Unaveraged, it is under 0.002, as in a gap or a very light band, from about −3.38 to −1.33 eV.", "The remaining notes are on the crystal's structure and ground state.", "The magnetic order is undecided, since the lowest states are too close to rank with confidence.", "The V ions lie on a symmetry axis and, by a rough count from the net moment, may have their d level partly filled. Uniform strains that split it led to no clearly lower state, but no run started from a Jahn–Teller distortion that alternates from ion to ion. So r²SCAN+U could have missed a gap that needs such a distortion, or an order of the orbitals or charges.", "The electrons with a U may settle in several states, and this is the lowest that a search found in this cell.", "The crystal comes out as a metal with its U, which suits insulators: a U favours moments, and an order of charges or orbitals that would open a gap can be missed."]}, "run_times": {"this_property": ["Our DFT code, r²SCAN+U single point with density of states, 2 runs (20 atoms, 6×6×6 k-mesh, 12×12×12 k-mesh for the density of states, spin-polarised): 45 to 51 s each on 16 vCPUs (AMD EPYC).", "Of these, the runs added for the analysis of the shells (methods run: r²SCAN+U) used 14 vCPU-minutes.", "Of these, the runs added for the analysis of the Fermi level (methods run: r²SCAN+U) used 12 vCPU-minutes.", "A calculation may also rest on runs that weren't added for it."]}}